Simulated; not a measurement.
{"formula": "RuAl2", "space_group": "Fddd", "property": "point defect", "of": {"defect": "Al vacancy"}, "method": {"name": "DD-RSH-CAM supercell at one k-point, with the atoms held where r²SCAN left them after a search in PBEsol, and corrected for its size", "program": "VASP 6.6.1, with our DFT code for the band gap and the permittivities, and pydefect 0.10.1 for the correction", "known_error": "This sort of defect wasn't checked systematically, but donors' levels deeper than 0.1 eV were 0.4 eV from measured ones on average, and anion vacancies' 0.2 eV."}, "notes": ["Charges from +3 to −3 were calculated, in a supercell of 72 atoms whose images lie 9.9 Å apart. There, at one mean-value k-point, away from Γ, VASP relaxed ten defect structures with PBEsol, and then, with r²SCAN, the best at each charge that the defect held. A relaxation stops, often at its first step in the second functional, once it is predicted to gain under 4 meV more in the first or 8 meV in the second, and that gain is counted. One that runs out of steps may have up to 50 meV left. The size correction (after Kumagai and Oba) uses a static permittivity of 31 to 59 by axis.", "This method can miss carriers that trap themselves on low-spin Co in its oxides, so it may miss one on Ru here, and a shallow level may in truth be deep.", "A shallow level's depth isn't the hybrid's own, since the model takes its mass and permittivity from the study in r²SCAN.", "The remaining notes are on the crystal's structure and ground state.", "In an intermetallic compound, boride, carbide or silicide of a transition metal, the gap in r²SCAN can be too wide as well as too narrow."], "caution": "Some of these results are doubtful; see the notes after them.", "values": {"host_band_gap_eV": 0.36, "stable_charges": [0, -1, -2, -3], "transition_levels": [{"charges": "0/-1", "above_valence_band_eV": 0.0, "below_conduction_band_eV": 0.36, "kind": "shallow acceptor"}, {"charges": "-1/-2", "above_valence_band_eV": 0.0, "below_conduction_band_eV": 0.36, "kind": "shallow acceptor"}, {"charges": "-2/-3", "above_valence_band_eV": 0.02, "below_conduction_band_eV": 0.35, "kind": "shallow acceptor"}]}, "structure": {"origin_choice": 2, "cell": {"a": 4.707, "b": 7.979, "c": 8.783}, "sites": [["Ru", "8a", 0.125, 0.125, 0.125], ["Al", "16f", 0.125, 0.454, 0.125]], "relaxed_in": "r²SCAN", "starting_structure": "a calculated one from the Materials Project"}, "ground_state": {"method": "r²SCAN", "program": "our DFT code", "energy_above_hull_meV_per_atom": 0, "magnetic_order": "none"}, "notes_on_the_results": {"notes": ["VASP then ran DD-RSH-CAM on two of the defect's structures and on the perfect cell, with the atoms held. Those are the states that were stable in r²SCAN or might become so, and the hybrid hasn't tested any other charge. The valence-band top is the perfect cell's highest level, moved by r²SCAN's step from its k-point to the true top, and the gap of 0.4 eV is DD-RSH-CAM's by our DFT code. DD-RSH-CAM's share of exact exchange falls from 100% at short range to 5% at long range, which is the inverse of the crystal's electronic permittivity, and is half way between at 0.3 Å. Where a band edge is made of d levels whose shell isn't full, DD-RSH-CAM's gap can be far too wide: by 1 to 3 eV in the monoxides from MnO to NiO (Liu et al., 2020, J. Phys.: Condens. Matter 32, 015502). In our tests it is 0.7 eV too wide in TiO₂, whose shell is empty, and in LiCoO₂, whose cobalt has no moment, it is 6.5 eV where HSE06 gives 4.2.", "As the Fermi level rises through the gap, the defect's charge goes from 0 to −1, then −2, then −3. (0/−1) is shallow: no deeper state of its hole was found, and a hydrogen-like model with a calculated band mass of 0.23 free-electron masses binds it by under 0.01 eV. (−1/−2) is shallow: no deeper state of its hole was found, and a hydrogen-like model with a calculated band mass of 0.23 free-electron masses binds it by under 0.01 eV. (−2/−3) is shallow: no deeper state of its hole was found, and a hydrogen-like model with a calculated band mass of 0.23 free-electron masses binds it by roughly 0.016 eV. No positive state was found to be stable in the gap.", "Counting from the valence-band top, the study from r²SCAN's energies, in HSE06's gap of 0.6 eV, has (0/−1) shallow, under 0.01 eV from the valence-band top by a hydrogen-like model; (−1/−2) shallow, under 0.01 eV from the valence-band top by a hydrogen-like model; (−2/−3) shallow, about 0.016 eV from the valence-band top by a hydrogen-like model.", "At a charge of −3, its 5 nearest Ru (at first 2.57 to 2.72 Å away) move about 0.1 Å outwards, and its 5 nearest Al (at first 2.60 to 2.73 Å away) move about 0.25 Å inwards.", "In DD-RSH-CAM some of the charge is in a band at a charge of −2, so that state is left out.", "These further numbers aren't settled. A state at a charge of −2 isn't counted, since some of the charge is in a band. If it is counted, then by DD-RSH-CAM's own states, at −2 and −3, (−2/−3) lies 0.14 eV inside the valence band. The energy of so spread a hole depends on the cell. At its one k-point, the perfect crystal's highest filled level lies 0.55 eV below the valence-band top, and the hole gains up to 0.10 eV by exchange with itself."]}, "run_times": {"this_property": ["Our DFT code, r²SCAN DFPT permittivity and Born charges with their ground state (6 atoms, 256 k-points, further k-points of its own for the field's response): 14 s on 16 vCPUs (AMD EPYC).", "Our DFT code, RPA@r²SCAN dielectric matrix at one q-point with its ground state (6 atoms, 4 k-points, 740 empty bands, 150 eV screening cutoff): 6 s on 4 vCPUs (AMD EPYC).", "Our DFT code, DD-RSH-CAM single point (6 atoms, 180 k-points): 23 s on 16 vCPUs (AMD EPYC).", "Our DFT code, DD-RSH-CAM's screened stand-in single point with band energies (6 atoms, 180 k-points, bands at 7 k-points): 52 s on 16 vCPUs (AMD EPYC).", "Our DFT code, r²SCAN single point (6 atoms, 5×5×5 k-mesh): 5 s on 4 vCPUs (AMD EPYC).", "Our DFT code, HSE06 single point with band energies (6 atoms, 180 k-points, bands at 7 k-points): 73 s on 16 vCPUs (AMD EPYC).", "Our DFT code, r²SCAN single point with band energies (6 atoms, 256 k-points, bands at 4 k-points): 7 s on 4 vCPUs (AMD EPYC).", "Our DFT code, r²SCAN DFPT Γ-point phonons, permittivity and Born charges with their ground state (6 atoms, 256 k-points, further k-points of its own for the field's response): 17 s on 16 vCPUs (AMD EPYC).", "pydefect, finite-size charge corrections, 13 runs: 2 to 4 s each on 4 vCPUs, summing to 37 s.", "Its runs, timed or not, include those on the perfect crystal, and the semilocal search for the defect's structures."]}}